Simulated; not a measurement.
{"formula": "Ru2Al3", "space_group": "I4/mmm", "property": "a calculation that gave no result", "of": {"calculation": "a search for hops corrected by DFT", "settings": {"ion": "Al", "by": "interstitial", "directions": 1}}, "method": {"name": "a search for hops corrected by DFT, for the crystal as relaxed in r²SCAN", "program": "UPET 0.3.1, and the DFT code"}, "structure": {"cell": {"a": 3.076, "c": 14.285}, "sites": [["Ru", "4e", 0, 0, 0.3942], ["Al", "2a", 0, 0, 0], ["Al", "4e", 0, 0, 0.1938]], "relaxed_in": "r²SCAN", "starting_structure": "a calculated one from the Materials Project"}, "ground_state": {"method": "r²SCAN", "program": "dft", "energy_above_hull_meV_per_atom": 0, "magnetic_order": "none"}, "notes_on_the_results": {"notes": ["No barrier is given for interstitial Al, since one candidate hop's saddle wasn't reached or wasn't sought, and the learned potential's rough energy halfway along it leaves open that this hop gives a lower path. The search ran in the learned potential PET-MAD, in a supercell of 45 atoms that repeats every 9.2 Å, with the crystal's lattice held. The interstitial is neutral, since the crystal is a metal. As the potential relaxes it in this supercell, without DFT, the interstitial can rest in several forms. Form A is a pair of Al atoms 2.17 Å apart that share one Al1 site. Form B, which is 0.50 eV higher, is at (0.00, 0.50, 0.25), with 4 Al at 2.21 Å and 4 Ru at 2.45 Å. Energies are counted from the interstitial's lowest form, and the potential's values, in the same supercell, are in brackets. Those, and the lengths of the hops, come from structures that the potential relaxed and DFT didn't. The interstitial's hops calculated in r²SCAN are one from form A to form A, in which 4 atoms move together, by 3.81, 2.01, 1.09 and 1.09 Å, with its saddle at 0.07 eV (0.15); one from form A to form A, in which 3 atoms move together, by 3.53, 1.09 and 1.09 Å, at 0.07 eV (0.14); one from form A to form A, in which 3 atoms move together, by 3.08, 1.09 and 1.09 Å, at 0.07 eV (0.14); one from form A to form A, in which 4 atoms move together, by 3.53, 2.01, 1.09 and 1.09 Å, at 0.07 eV (0.15); one from form A to form A, in which 3 atoms move together, by 1.09, 1.09 and 0.99 Å, at 0.10 eV (0.15). For the saddle at 0.10 eV, the saddle at 0.07 eV and the saddle at 0.07 eV, DFT's energy is that of a structure which the potential relaxed and DFT didn't. The potential's own energies, on structures that it relaxed and DFT didn't, give 0.14 eV in this supercell. Taken as they stand, DFT's give a path in the ab plane at 0.07 eV. That figure fails a check, so it may be far off, and doesn't count as a value. In the supercell the potential has 0.15 eV for the saddle that limits its own easiest path, and on the same structures, with no atom moved, a second potential, PET-OMat, has 0.03 eV.", "In hindsight, the atoms don't move in step in the hops whose moves are 3.81, 2.01, 1.09 and 1.09 Å; and 3.53, 1.09 and 1.09 Å; and 3.53, 2.01, 1.09 and 1.09 Å, though they're said to move together. At the top of each path, at least one of them has under a third of the fastest one's pace, for the length of its move."]}, "run_times": {"this_calculation": ["The learned potential PET-MAD, relaxations and nudged elastic bands for an interstitial's hops (46 atoms, at least 31 paths, minima and saddles relaxed again with 271 atoms): 73 min on 16 vCPUs (Intel Xeon).", "The learned potential PET-MAD, finite-difference Hessian to precondition DFT's steps, 6 runs (46 atoms): 25 to 35 s each on 4 vCPUs (AMD EPYC), summing to 3.0 min.", "r²SCAN single point, 9 runs (46 atoms, 5×5×5 k-mesh): 32 s to 2.1 min each on 16 vCPUs, summing to 10 min.", "Together these used 22 vCPU-hours."]}}